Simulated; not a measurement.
{"formula": "NiO", "space_group": "Fm-3m", "property": "relaxed structure and ground state", "method": {"name": "BEEF-vdW", "program": "VASP 6.6.1", "in_general": "The crystal is relaxed with density functional theory in VASP, a plane-wave PAW code, using BEEF-vdW, a nonlocal van der Waals functional that was trained on molecules, solids and surfaces, with spin. DFT starts from a learned potential's guess (PET-MAD or PET-OMat) where that lies near the starting structure, and from the starting structure too where the guess goes far. A few collinear magnetic orders are tried wherever a moment survives, and the relaxation keeps the starting symmetry unless such an order lowers it. All this is at 0 K, for perfectly ordered crystals, without zero-point energy, spin–orbit coupling or a Hubbard U. VASP gives the energies, forces and stresses, and our own optimiser moves the atoms and the cell, with the stress corrected for the finite cutoff."}, "structure": {"cell": {"a": 4.228}, "sites": [["Ni", "4a", 0, 0, 0], ["O", "4b", 0.5, 0.5, 0.5]], "relaxed_in": "BEEF-vdW", "starting_structure": "a measured one from the Crystallography Open Database", "before_relaxation": {"space_group": "Fm-3m", "cell": {"a": 4.177}, "sites": [["Ni", "4a", 0, 0, 0], ["O", "4b", 0.5, 0.5, 0.5]]}}, "values": {"volume_Å3_per_atom": 9.45, "density_g_per_cm3": 6.56, "formation_energy_eV_per_atom": -0.678, "band_gap_eV": 1.1, "least_direct_gap_eV": 1.26, "magnetic_order": "antiferromagnetic", "net_spin_moment_μB_per_formula_unit": 0.0, "largest_atomic_spin_moment_μB": 1.42}, "measured": ["Measured at an unlisted temperature: a = 4.177 Å (Malingowski et al., Inorganic Chemistry, 2012; COD 4329325). The relaxed volume is 3.7% larger."], "notes_on_the_results": {"notes": ["Relaxed NiO: space group Fm-3m, 2 atoms in the primitive cell, 9.45 Å³ per atom, 6.56 g/cm³", "Neighbours: Ni has 6 O at 2.11 Å [NiO₆ octahedron]. O has 6 Ni at 2.11 Å. The shortest Ni–Ni distance is 2.99 Å.", "Formation energy: −0.678 eV per atom, from ferromagnetic fcc Ni (space group Fm-3m) and O₂ molecules.", "Magnetism: antiferromagnetic, with no net moment. Spins are opposed in half of the Ni–Ni pairs at 2.99 Å and in all at 4.23 Å. The spins form alternating (111) layers, 2.4 Å apart. The pairs that O bridges at over 140° are Ni–O–Ni at 4.23 Å (180°), all opposed. The moments within atomic spheres, whose radii are about 0.4 of each atom's shortest bond and so grow with it, are Ni ±1.42 μB.", "This is the lowest state found from seven collinear starts. On the structure relaxed from parallel spins, rougher runs with fewer k-points give the states these energies in meV per Ni, by the share of Ni–Ni pairs that are opposed: this order (half at 3.02 Å and all at 4.27 Å), −227; 1/4 at 3.02 Å and half at 4.27 Å, −133; 1/3 at 3.02 Å and 1/3 at 4.27 Å, −76; 2/3 at 3.02 Å and 1/3 at 4.27 Å, −60; parallel, 0. With each relaxed and with the full k-points, this state lies 234 meV per Ni below parallel spins. The list leaves out further states, from +38 up. In the list, the states at −76, −60 and 0 are metals.", "This order strains the crystal by up to 0.3%, which is averaged out in the structure above.", "Band gap (BEEF-vdW): 1.10 eV, indirect. The least direct gap is 1.26 eV. That is in the zone of the magnetic cell, which is twice as large as the crystal's primitive cell and folds its bands."]}, "run_times": {"this_calculation": ["VASP, BEEF-vdW single point, 12 runs: from 12 s (2 atoms, 9×9×9 k-mesh, light settings) to 56 s (8 atoms, 256 k-points, spin-polarised, light settings) on 16 vCPUs, summing to 6.0 min.", "The learned potential PET-OMat, finite-difference Hessian to precondition DFT's relaxation, 3 runs: from 5 s (2 atoms) to 9 s (4 atoms) on 4 vCPUs (Intel Xeon), summing to 20 s.", "VASP, BEEF-vdW relaxation, 3 runs (spin-polarised, 3 steps): from 87 s (2 atoms, 13×13×13 k-mesh) to 88 s (4 atoms, 108 k-points) on 16 vCPUs, summing to 4.4 min.", "VASP, BEEF-vdW single point with band energies (4 atoms, 500 k-points, bands at 201 k-points, spin-polarised): 75 s on 16 vCPUs (AMD EPYC).", "Together these used 3.1 vCPU-hours."]}}